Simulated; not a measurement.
{"formula": "NbRhGe", "space_group": "P-6m2", "property": "relaxed structure and formation energy", "method": {"name": "r²SCAN", "program": "dft", "known_error": "On alloys and other crystals with few anions or none in our tests, it missed measured formation enthalpies by 0.05 eV per atom and volumes by 1.5% on average. Its competing phases and elements may have used any of our builds. Put on one zero, their energies agreed within 0.13 meV per atom in nine of ten, but about one magnetic run in fifty ended in another state."}, "notes": ["A learned potential took the relaxation's first steps, and DFT finished it. No distortion of lower symmetry was looked for, except any that an order of spins or orbitals brings, so the crystal may be unstable against one.", "The hull is built from a list of measured and predicted phases of these elements, in the same method. Most of those were relaxed by a learned potential and then loosely by DFT, which in a few left the potential's cell as it was.", "In our tests the cohesive energies of 22 transition metals missed by 0.4 eV per atom on average, and a compound carries its elements' errors in proportion.", "The states at the Fermi level are averaged over about 0.1 eV.", "The formation energy is relative to bcc Nb, fcc Rh and diamond Ge."], "structure": {"cell": {"a": 4.291, "c": 2.873}, "sites": [["Nb", "1a", 0, 0, 0], ["Rh", "1d", "1/3", "2/3", 0.5], ["Ge", "1f", "2/3", "1/3", 0.5]], "relaxed_in": "r²SCAN", "before_relaxation": {"source": "a calculated one from the Alexandria database", "space_group": "P-6m2", "cell": {"a": 4.32, "c": 2.905}, "sites": [["Nb", "1a", 0, 0, 0], ["Rh", "1d", "1/3", "2/3", 0.5], ["Ge", "1f", "2/3", "1/3", 0.5]]}}, "values": {"formation_energy_eV_per_atom": -0.593, "energy_above_hull_meV_per_atom": 77, "cohesive_energy_eV_per_atom": 5.84, "band_gap_eV": 0.0, "states_at_fermi_level_per_eV_per_atom": 0.28, "unenhanced_sommerfeld_coefficient_mJ_per_K2_per_mol_of_atoms": 0.65, "density_g_per_cm3": 9.73, "volume_Å3_per_atom": 15.27, "magnetic_order": "none", "dimensions_of_bonding": 3, "is_polar": false, "nearest_neighbours_Å": {"Rh–Ge": 2.48, "Nb–Rh": 2.86}, "neighbours": {"Nb": "6 Rh at 2.86 Å, 6 Ge at 2.86 Å and 2 Nb at 2.87 Å", "Rh": "3 Ge at 2.48 Å, 6 Nb at 2.86 Å and 2 Rh at 2.87 Å", "Ge": "3 Rh at 2.48 Å, 6 Nb at 2.86 Å and 2 Ge at 2.87 Å"}, "lowest_mixture_of_other_formulas": [{"formula": "Nb5Ge3", "space_group": "I4/mcm", "share_of_atoms": 0.444, "formation_energy_eV_per_atom": -0.555, "structure_is_from": "Alexandria"}, {"formula": "RhGe", "space_group": "Pnma", "share_of_atoms": 0.333, "formation_energy_eV_per_atom": -0.558, "structure_is_from": "the Materials Project"}, {"formula": "NbRh3", "space_group": "P6_3/mmc", "share_of_atoms": 0.222, "formation_energy_eV_per_atom": -0.582, "structure_is_from": "the Materials Project"}], "energy_above_that_mixture_meV_per_atom": -31}, "notes_on_the_results": {"notes": ["The crystal lies 77 meV per atom above another structure of this formula, one from the Materials Project in space group Pnma. That structure has a formation energy of −0.671 eV per atom and 15.4 Å³ per atom, and is listed with 12 atoms in its primitive cell. On its own mesh of k-points, that structure's gap is zero in r²SCAN. The Materials Project or the COD lists a sample in that space group.", "No lower state came from starting with parallel or opposed spins.", "Its electrons could fill whole bands, but these overlap the next by at least 0.96 eV."]}, "run_times": {"relaxation_and_ground_state": ["The learned potential PET-MAD, first guess at the structure, which DFT may not use (3 atoms): 9 s on 4 vCPUs (AMD EPYC).", "r²SCAN single point, 8 runs: from 5 s (3 atoms, 768 k-points, light settings) to 21 s (6 atoms, 384 k-points, spin-polarised, light settings) on 4 vCPUs (Intel Xeon), summing to 85 s.", "r²SCAN relaxation (3 atoms, 1,053 k-points, 6 steps): 10 s on 4 vCPUs (Intel Xeon).", "r²SCAN relaxation (3 atoms, 5,888 k-points, 5 steps): 13 s on 16 vCPUs (Intel Xeon).", "r²SCAN single point with band energies (3 atoms, 1,134 k-points, bands at 344 k-points): 10 s on 4 vCPUs (Intel Xeon).", "Together these used 11 vCPU-minutes."]}}